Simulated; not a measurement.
{"formula": "Ag6TeS2", "space_group": "C2/m", "property": "electric field gradients and quadrupole couplings", "method": {"name": "r²SCAN+rVV10", "program": "dft", "known_error": "In our tests on 74 crystals, 83 quadrupole couplings of various elements lay typically 10% from the measured ones, and within 25% four times in five, though small ones can be far off."}, "notes": ["The gradients are for atoms at rest. Vzz is the tensor's principal value of largest size. A coupling is the size of eQVzz/h, for the isotope's tabulated quadrupole moment Q (Stone, IAEA, INDC(NDS)-0833, 2021). A site's number counts its element's sites in the structure's order.", "Spin–orbit coupling is left out, which can move the gradients at and beside Te. In our tests it moved some heavy elements' by next to nothing, and Bi's in Bi₂Se₃ by over half.", "The remaining notes are on the crystal's structure and ground state.", "r²SCAN+rVV10 puts Cu's and Ag's filled d levels too high, so such a compound's gap is typically 0.6 to 1.1 eV too narrow, and can close."], "caution": "Some of these results are doubtful; see the notes after them.", "structure": {"cell": {"a": 13.109, "b": 4.319, "c": 8.435, "beta": 114.26}, "sites": [["Ag", "4i", 0.0557, 0, 0.3444], ["Ag", "4i", 0.2951, 0, 0.4282], ["Ag", "4i", 0.356, 0, 0.8289], ["Te", "2a", 0, 0, 0], ["S", "4i", 0.1495, 0, 0.6639]], "relaxed_in": "r²SCAN+rVV10", "starting_structure": "a calculated one from the Alexandria database"}, "values": {"sites": {"Ag1": {"Vzz_1e21_V_per_m2": 10.4, "asymmetry": 0.81}, "Ag2": {"Vzz_1e21_V_per_m2": -11.8, "asymmetry": 0.8}, "Ag3": {"Vzz_1e21_V_per_m2": 12.2, "asymmetry": 0.52}, "Te": {"Vzz_1e21_V_per_m2": 30.8, "asymmetry": 0.88}, "S": {"Vzz_1e21_V_per_m2": 4.98, "asymmetry": 0.82, "Vzz_axis": "at 53° to its shortest bond (to Ag)", "isotope": "33S", "quadrupole_coupling_size_MHz": 8.35, "highest_NQR_line_MHz": 4.63}}}, "ground_state": {"method": "r²SCAN+rVV10", "program": "dft", "energy_above_hull_meV_per_atom": 125, "magnetic_order": "none"}, "notes_on_the_results": {"notes": ["By Löwdin's projections, S's p orbital along the axis of Vzz holds 1.57 electrons, and the two across it 1.67 each on average. These counts move charge from anions to cations, so they compare only between sites with like neighbours, and to about 0.03 electron. In our tests an imbalance of under 0.2 electron followed the gradient poorly.", "At Ag1, Ag2, Ag3 and Te, a coarser mesh of k-points may change the gradient by up to a quarter, or by 0.04 × 10²¹ V/m² where it is small.", "Where the asymmetry is near 1, Vzz's sign and axis say little.", "The remaining notes are on the crystal's structure and ground state.", "Another structure of this formula, one from Alexandria in space group C2/c, lies 94 meV per atom below the crystal."]}, "run_times": {"this_property": ["r²SCAN+rVV10 single point with electric field gradients, 2 runs (9 atoms): 22 s (864 k-points) and 37 s (1,920 k-points) on 16 vCPUs (AMD EPYC).", "r²SCAN+rVV10 single point (9 atoms, 432 k-points): 20 s on 16 vCPUs (AMD EPYC).", "Together these used 21 vCPU-minutes."]}}